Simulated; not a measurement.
{"formula": "La2Zn4AlSi3", "space_group": "P-4m2", "property": "electric field gradients and quadrupole couplings", "method": {"name": "r²SCAN", "program": "dft", "known_error": "In our tests on 74 crystals, 83 quadrupole couplings of various elements lay typically 10% from the measured ones, and within 25% four times in five, though small ones can be far off."}, "notes": ["The gradients are for atoms at rest. Vzz is the tensor's principal value of largest size. A coupling is the size of eQVzz/h, for the isotope's tabulated quadrupole moment Q (Stone, IAEA, INDC(NDS)-0833, 2021). A site's number counts its element's sites in the structure's order."], "caution": "Some of these results are doubtful; see the notes after them.", "structure": {"cell": {"a": 4.276, "c": 10.317}, "sites": [["La", "2g", 0, 0.5, 0.2487], ["Zn", "1a", 0, 0, 0], ["Zn", "1b", 0.5, 0.5, 0], ["Zn", "2g", 0, 0.5, 0.6332], ["Al", "1c", 0.5, 0.5, 0.5], ["Si", "1d", 0, 0, 0.5], ["Si", "2g", 0, 0.5, 0.8679]], "relaxed_in": "r²SCAN", "starting_structure": "a calculated one from the Alexandria database"}, "values": {"sites": {"La": {"Vzz_1e21_V_per_m2": 5.48, "asymmetry": 0.56, "isotope": "139La", "quadrupole_coupling_size_MHz": 27.3, "highest_NQR_line_MHz": 5.66}, "Zn1": {"Vzz_1e21_V_per_m2": -2.86, "asymmetry": 0.0, "isotope": "67Zn", "quadrupole_coupling_size_MHz": 8.45, "highest_NQR_line_MHz": 2.53}, "Zn2": {"Vzz_1e21_V_per_m2": -2.87, "asymmetry": 0.0, "isotope": "67Zn", "quadrupole_coupling_size_MHz": 8.45, "highest_NQR_line_MHz": 2.54}, "Zn3": {"Vzz_1e21_V_per_m2": 2.03, "asymmetry": 0.87, "isotope": "67Zn", "quadrupole_coupling_size_MHz": 5.99, "highest_NQR_line_MHz": 1.62}, "Al": {"Vzz_1e21_V_per_m2": -3.24, "asymmetry": 0.0, "Vzz_axis": "along c", "isotope": "27Al", "quadrupole_coupling_size_MHz": 11.5, "highest_NQR_line_MHz": 3.45}, "Si1": {"Vzz_1e21_V_per_m2": -3.58, "asymmetry": 0.0}, "Si2": {"Vzz_1e21_V_per_m2": 1.11, "asymmetry": 0.04}}}, "ground_state": {"method": "r²SCAN", "program": "dft", "energy_above_hull_meV_per_atom": 27, "magnetic_order": "none"}, "notes_on_the_results": {"notes": ["By Löwdin's projections, Al's p orbital along the axis of Vzz holds 1.06 electrons, and the two across it 0.78 each on average. These counts move charge from anions to cations, so they compare only between sites with like neighbours, and to about 0.03 electron. In our tests such counts followed large changes of a gradient, but not always those of about 10%.", "At La, Zn1, Zn2, Zn3, Si1 and Si2, a coarser mesh of k-points may change the gradient by up to a quarter, or by 0.04 × 10²¹ V/m² where it is small.", "Where the asymmetry is near 1, Vzz's sign and axis say little."]}, "run_times": {"this_property": ["r²SCAN single point with electric field gradients (10 atoms, 2,250 k-points): 27 s on 16 vCPUs (AMD EPYC).", "r²SCAN single point with electric field gradients (10 atoms, 968 k-points): 39 s on 4 vCPUs (AMD EPYC).", "r²SCAN single point (10 atoms, 486 k-points): 33 s on 4 vCPUs (AMD EPYC).", "Together these used 12 vCPU-minutes."]}}